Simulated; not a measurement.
{"formula": "PdCrO2", "space_group": "R-3m", "property": "the elastic constants, and the bulk, shear and Young's moduli", "method": {"name": "small strains, starting from the crystal as relaxed in LDA", "program": "our DFT code", "run_in": "LDA", "as_run": ["Our DFT code strained the relaxed crystal, in LDA."], "by_quantity": ["bulk modulus: LDA, Hill's mean"], "in_general": "The cell is strained slightly along each independent direction, its atoms are relaxed, and the elastic constants are read from the stresses, in the ground state's own method and magnetic order. The moduli are Hill's means for a dense polycrystal at 0 K. They say how a perfect crystal gives at first, and nothing of when it yields or breaks. Our DFT code, VASP or ABINIT gives the forces and stresses, and our own scripts fit the constants to them. Outside our DFT code they also relax the atoms, and they correct VASP's stress for its cutoff.", "caveats": ["The ground state's runs didn't search the filling of the open d or f shell, so a state of lower energy, perhaps with a gap, may have been missed."]}, "notes": ["Our DFT code strained the relaxed crystal, in LDA."], "values": {"bulk_modulus_in_GPa": 197, "shear_modulus_in_GPa": 63, "Young's_modulus_in_GPa": 171}, "structure": {"cell": {"a": 2.791, "c": 18.23}, "sites": [["Pd", "3a", 0, 0, 0], ["Cr", "3b", 0, 0, 0.5], ["O", "6c", 0, 0, 0.1086]], "relaxed_in": "LDA", "starting_structure": "a calculated one from the Materials Project"}, "notes_on_the_results": {"notes": ["Elastic constants in GPa (atoms relaxed under strains of about 2%, x along a and y in the plane of a and b, averaged over magnetic domains): C₁₁ = 213, C₁₂ = 123, C₁₃ = 183, C₃₃ = 629, C₄₄ = 60.4, C₁₄ = −11.8.", "A polycrystal, by Hill's mean: bulk modulus 197 GPa, shear modulus 63.1 GPa, Young's modulus 171 GPa, Poisson's ratio 0.36."]}, "run_times": {"this_calculation": ["Our DFT code, LDA relaxation in a fixed cell for the elastic constants, 9 runs (16 atoms, 990 k-points, spin-polarised): from 2.3 min (5 steps) to 6.3 min (8 steps) on 16 vCPUs (AMD EPYC), summing to 35 min."]}}